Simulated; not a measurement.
{"formula": "CsGe2Cl5", "space_group": "I4/mcm", "property": "relaxed structure and formation energy", "method": {"name": "r²SCAN+rVV10", "program": "dft"}, "notes": ["A learned potential took the relaxation's first steps, and DFT finished it. No distortion of lower symmetry was looked for, except any that an order of spins or orbitals brings, so the crystal may be unstable against one.", "The hull is built from a list of measured and predicted phases of these elements, in the same method. Most of those were relaxed by a learned potential and then loosely by DFT, which in a few left the potential's cell as it was.", "A label such as Cl1 counts that element's sites, in the structure's order.", "The formation energy is relative to bcc Cs, diamond Ge and Cl₂ molecules.", "The gap of a halide in r²SCAN+rVV10 is typically 25 to 35% too narrow, by our tests."], "caution": "Some of these results are doubtful; see the notes after them.", "values": {"formation_energy_eV_per_atom": -1.345, "energy_above_hull_meV_per_atom": 15, "cohesive_energy_eV_per_atom": 3.28, "band_gap_eV": 2.95, "gap_is_direct": false, "least_direct_gap_eV": 3.03, "density_g_per_cm3": 3.3, "volume_Å3_per_atom": 28.68, "magnetic_order": "none", "dimensions_of_bonding": 3, "is_polar": false, "nearest_neighbours_Å": {"Ge–Cl": 2.32, "Cs–Cl": 3.53}, "neighbours": {"Cs": "10 Cl (8 at 3.53 and 2 at 3.59 Å)", "Ge": "4 Cl (2 at 2.32 and 2 at 2.87 Å, the nearest two 99° apart) [GeCl₄, all to one side, with angles of 84, 99 and 162°]", "Cl1": "4 Ge at 2.87 Å and 2 Cs at 3.59 Å", "Cl2": "1 Ge at 2.32 Å and 2 Cs at 3.53 Å"}, "lowest_mixture_of_other_formulas": [{"formula": "CsGeCl3", "space_group": "R3m", "share_of_atoms": 0.625, "formation_energy_eV_per_atom": -1.599, "structure_is_from": "the Materials Project"}, {"formula": "GeCl4", "space_group": "P2_1/c", "share_of_atoms": 0.312, "formation_energy_eV_per_atom": -1.155, "structure_is_from": "the Materials Project"}, {"formula": "Ge", "share_of_atoms": 0.062}], "energy_above_that_mixture_meV_per_atom": 15}, "structure": {"cell": {"a": 7.999, "c": 14.346}, "sites": [["Cs", "4a", 0, 0, 0.25], ["Ge", "8h", 0.2094, 0.7094, 0], ["Cl", "4c", 0, 0, 0], ["Cl", "16l", 0.1568, 0.6568, 0.3773]], "relaxed_in": "r²SCAN+rVV10", "before_relaxation": {"source": "a guess, made by putting other elements into another crystal's structure, and relaxing or resizing it with learned potentials", "space_group": "I4/mcm", "cell": {"a": 8.094, "c": 14.745}, "sites": [["Cs", "4a", 0, 0, 0.25], ["Ge", "8h", 0.211, 0.711, 0], ["Cl", "4c", 0, 0, 0], ["Cl", "16l", 0.1585, 0.6585, 0.3797]]}}, "notes_on_the_results": {"notes": ["Through its 4 Cl, Ge shares corners with 6 Ge (Ge–Cl–Ge 90 to 180°). That count leaves out Cs.", "Learned potentials relaxed some other structures of this formula and put them higher, and DFT didn't calculate them, so one may still be lower. The nearest is in space group P1, and is estimated to lie about 45 meV per atom higher.", "The relaxed crystal is itself among the listed phases, one built by analogy with a form of CsSn₂Cl₅.", "No moments survive from a start with parallel spins.", "The band gap is indirect, from a point near k = (0.24, 0.23, 1) to Γ. The least direct gap lies at the zone-boundary point k = (0, 0, 1). Here k is in the reciprocal axes of the conventional cell."], "on_the_method": {"known_error": "On compounds with a large volume per atom in our tests, it missed measured formation enthalpies by 0.06 eV per atom and volumes by 1.7% on average. Its competing phases and elements may have used any of our builds. Put on one zero, their energies agreed within 0.13 meV per atom in nine of ten, but about one magnetic run in fifty ended in another state."}}, "run_times": {"relaxation_and_ground_state": ["The learned potential PET-MAD, first guess at the structure, which DFT may not use (16 atoms): 17 s on 4 vCPUs (AMD EPYC).", "r²SCAN+rVV10 single point, 2 runs (16 atoms): 27 s (3×3×3 k-mesh, spin-polarised) and 28 s (5×5×5 k-mesh) on 4 vCPUs (Intel Xeon).", "r²SCAN+rVV10 relaxation (16 atoms, 3×3×3 k-mesh, 6 steps): 20 s on 16 vCPUs (Intel Xeon).", "r²SCAN+rVV10 single point with band energies, 3 runs (16 atoms, 3×3×3 k-mesh): from 6 s (bands at 41 k-points) to 13 s (bands at 17 k-points) on 16 vCPUs, summing to 29 s.", "Together these used 18 vCPU-minutes."]}}